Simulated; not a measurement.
{"formula": "Zn2Sn2As3P", "space_group": "C2", "property": "self-trapping of a carrier as a small polaron", "of": {"carrier": "hole"}, "method": {"name": "r²SCAN+rVV10 supercell at one k-point, searched from several distortions in PBEsol, with the carrier's self-interaction avoided by taking its energy from an orbital of the distorted, neutral cell and its forces from a run with a twentieth of it", "program": "VASP 6.6.1, with our DFT code for the permittivities", "known_error": "In 34 cases in oxides and halides, of which only three were free holes, it agreed with measurement on whether a carrier traps itself."}, "notes": ["Only a few of the crystal's bonds and sites were distorted, so a trap elsewhere isn't ruled out.", "The values leave out spin–orbit coupling."], "caution": "Some of these results are doubtful; see the notes after them.", "structure": {"cell": {"a": 12.968, "b": 5.792, "c": 5.775, "beta": 116.44}, "sites": [["Zn", "4c", 0.1206, 0, 0.8604], ["Sn", "4c", 0.1244, 0.4877, 0.3776], ["As", "2a", 0, 0.7662, 0], ["As", "4c", 0.2499, 0.7416, 0.7769], ["P", "2b", 0, 0.2252, 0.5]], "relaxed_in": "r²SCAN+rVV10", "starting_structure": "a calculated one from the Open Quantum Materials Database"}, "values": {"trapping_energy_eV": 0.0}, "ground_state": {"method": "r²SCAN+rVV10", "program": "our DFT code", "energy_above_hull_meV_per_atom": 2, "magnetic_order": "none"}, "notes_on_the_results": {"notes": ["The supercell has 48 atoms, and its images lie 10.8 Å apart. In that cell, at one mean-value k-point, away from Γ, VASP relaxed three starting distortions with PBEsol, in which none bound the hole, and then the likeliest of them with r²SCAN+rVV10. In r²SCAN+rVV10, at that k-point, the undistorted cell's highest filled orbital is 48% on As, 21% on P, 18% on Zn and 13% on Sn, counting only what lies within spheres about the atoms.", "No self-trapped hole was found. From the likeliest starting structure it spread too far to count as localised in both functionals, even when the forces that it exerts on the atoms were artificially increased. So the trapping energy is given as 0. A large polaron, wider than the cell, isn't ruled out.", "A starting distortion around a single atom was calculated for As and P, and for no other element. The valence-band top is mixed with Zn's 3d levels, which r²SCAN+rVV10 puts too high. That favours a free hole, so a hole that would trap itself may have been missed.", "The remaining notes are on the crystal's structure and ground state.", "At its size, the gap in r²SCAN+rVV10 is typically 20 to 40% too narrow, by our tests, and can be under half the real one."]}, "run_times": {"this_property": ["Our DFT code, r²SCAN single point, 2 runs (8 atoms): 11 s (48 k-points) and 22 s (200 k-points) on 4 vCPUs (AMD EPYC).", "Our DFT code, r²SCAN single point with band energies (8 atoms, 135 k-points, bands at 172 k-points): 15 s on 16 vCPUs (AMD EPYC).", "Our DFT code, r²SCAN single point with band energies (8 atoms, 135 k-points, bands at 5 k-points): 19 s on 4 vCPUs (AMD EPYC).", "Our DFT code, r²SCAN DFPT Γ-point phonons, permittivity and Born charges with their ground state (8 atoms, 200 k-points, further k-points of its own for the field's response): 3.7 min on 16 vCPUs (AMD EPYC)."]}}